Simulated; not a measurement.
{"formula": "NpNi2", "space_group": "Fd-3m", "property": "optical response and colour of a metal", "method": {"name": "r²SCAN", "program": "dft", "known_error": "In our tests on 21 metals, its reflectance near 633 nm missed the measured one by 4 percentage points in the median, but by 19 to 28 in copper, TiN and AuAl₂, and in an earlier test by 38 in VN."}, "notes": ["The spectrum is that of independent particles, without local fields or spin–orbit coupling. The free electrons' damping isn't calculated, but taken as 0.1 eV. The transitions between bands are smeared by 0.1 eV, and their lifetimes, which would smooth peaks and dips, are left out.", "A reflectance is a flat surface's at normal incidence, and the colour is that of its mirror reflection in daylight. They and ε are means over polarisations. The film is free-standing and has that mean ε, and the sunlight is AM1.5G. The sphere is far smaller than the wavelength, and a value for a range is a mean over photon energy.", "The lowest plasmon is taken as the first energy at which ε₁ rises through zero with an ε₂ under 2, or under 5 if that zero is sharp. The strongest peak of energy loss can lie far higher. Over 8 eV ε₁ often grazes zero, so the plasmon can be many eV wide, and another zero could have counted. Its energy hasn't been tested against measurement.", "The remaining notes are on the crystal's structure and ground state.", "A partly filled 5f shell has several states in r²SCAN, and a calculation can end in one that is up to 0.1 eV per atom above the lowest, with another gap and another ranking of the magnetic orders. In our tests, r²SCAN's volumes for metals with moments on uranium, plutonium or americium ran from 6% too small to 15% too large.", "The ground state's moments on neptunium are the spins alone, without the orbital moments that spin–orbit coupling brings. The real moments on neptunium, and their order, may be quite different, and in many such metals they vanish.", "DFT can miss strong correlation in the 5f bands of neptunium, so the real states at the Fermi level may be quite different.", "r²SCAN can give a metal moments that are too large, or that the real one lacks, and can choose the wrong order."], "caution": "Some of these results are doubtful; see the notes after them.", "values": {"unscreened_plasma_energy_of_free_electrons_eV": 2.12, "lowest_plasmon_eV": 14.23, "interband_onset_eV": null, "reflectance_percent": {"450 nm": 57, "550 nm": 56, "633 nm": 58, "650 nm": 59}, "permittivity_at_633_nm": {"ε1": -0.22, "ε2": 27}, "interband_ε2": {"0.5 eV": 68, "0.75 eV": 65, "1 eV": 63, "1.25 eV": 56, "1.5 eV": 43, "2 eV": 26, "3 eV": 23, "5 eV": 8.8}, "plasmonic_quality_−ε1/ε2_at_633_nm": 0.01, "colour_CIELAB": {"L*": 80, "a*": 1, "b*": -1, "C*": 2}, "sunlight_absorbed_by_an_opaque_piece_percent": 38, "daylight_through_a_10_nm_film_percent": 17, "width_of_hyperbolic_range_eV": null, "absorption_of_a_small_sphere_in_water_um2_per_um3": {"400 to 700 nm": 10, "700 to 1350 nm": 3.2}, "mean_interband_ε2_from_800_to_2500_nm": 59}, "structure": {"origin_choice": 2, "cell": {"a": 7.096}, "sites": [["Np", "8a", 0.125, 0.125, 0.125], ["Ni", "16d", 0.5, 0.5, 0.5]], "relaxed_in": "r²SCAN", "starting_structure": "a measured one from the Crystallography Open Database"}, "ground_state": {"method": "r²SCAN", "program": "dft", "energy_above_hull_meV_per_atom": 0, "magnetic_order": "antiferromagnetic"}, "notes_on_the_results": {"notes": ["The free electrons' plasma energy is 2.12 eV (2.3 at 45° from c, 2.1 at 45° from b and 2.0 along a). The mean ε₁ first rises through zero at 0.21 eV, but with an ε₂ of 129 that is too damped to count as a plasmon. The lowest zero that is sharp, or has little loss, is the plasmon at 14.23 eV.", "The mean ε₂ of the transitions between bands is already over 1 at 0.3 eV, the lowest energy that is looked at, so no onset is given. A clear window, in which it stays under 1 just above the plasmon, is looked for only where the plasmon lies under 5 eV.", "At 633 nm, by axis, ε is −1.6 + 26i at 45° from c, 0.40 + 27i along a and 0.55 + 27i at 45° from b.", "The absorption of a small sphere of it in water has no strong, clear peak between 0.5 and 5 eV, but rises to 58 μm² per μm³ by 5 eV. The sphere's plasmon needs ε₁ near −3.5 and a small ε₂.", "From 2.51 eV to 2.83 eV, ε₁ is negative for one polarisation and positive for another, and that is the widest of several such stretches. But to count as hyperbolic it has to be larger in size than ε₂ in both, and no such range is 0.05 eV wide. Within that stretch it comes nearest at 2.65 eV, where ε is −1.4 + 24i along a and 1.4 + 25i at 45° from c.", "These are the figures of the magnetic order that is given, and can change much with that order. The plasma energy and colour can be far off if the moments are false. Correlation, which makes the electrons of a narrow f band heavier, is left out, so the real plasma energies are probably lower. Its magnetic order, with its orbitals, has less symmetry than the structure, and so adds to any difference between polarisations. Domains, or warmth, would average that part out. r²SCAN misplaces the f levels of Np, so the transitions from or to them are unreliable.", "The order of its spins splits polarisations that the structure makes alike, so its contrast between polarisations and any hyperbolic range may owe something to that order, and aren't given as values.", "The remaining notes are on the crystal's structure and ground state.", "In its magnetic order, a distortion strains the crystal by up to 1.2% and shifts atoms by up to 0.02 Å, which is averaged out in the structure that is given."]}, "run_times": {"this_property": ["r²SCAN single point with independent-particle optics (12 atoms, 490 k-points, 143 empty bands, spin-polarised): 2.0 h on 16 vCPUs (AMD EPYC)."]}}